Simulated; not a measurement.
{"formula": "MgPtGa", "space_group": "P6_3/mmc", "property": "electric field gradients and quadrupole couplings", "method": {"name": "r²SCAN", "program": "dft", "known_error": "These runs use's own PAW data, which differ from the ground state's."}, "notes": ["The gradients are for atoms at rest. Vzz is the tensor's principal value of largest size. A coupling is the size of eQVzz/h, for the isotope's tabulated quadrupole moment Q (Stone, IAEA, INDC(NDS)-0833, 2021).", "Spin–orbit coupling is left out, which can move the gradients at and beside Pt. In our tests it moved some heavy elements' by next to nothing, and Bi's in Bi₂Se₃ by over half.", "We haven't compared a gradient at Pt with measurement, so the known error doesn't cover it."], "caution": "Some of these results are doubtful; see the notes after them.", "values": {"sites": {"Mg": {"Vzz_1e21_V_per_m2": -0.04, "asymmetry": 0.0, "isotope": "25Mg", "quadrupole_coupling_size_MHz": 0.211, "highest_NQR_line_MHz": 0.063}, "Pt": {"Vzz_1e21_V_per_m2": 19.8, "asymmetry": 0.0, "Vzz_axis": "along c"}, "Ga": {"Vzz_1e21_V_per_m2": 11.4, "asymmetry": 0.0, "isotope": "69Ga", "quadrupole_coupling_size_MHz": 47.1, "highest_NQR_line_MHz": 23.5}}}, "structure": {"cell": {"a": 4.37, "c": 5.873}, "sites": [["Mg", "2a", 0, 0, 0], ["Pt", "2c", "1/3", "2/3", 0.25], ["Ga", "2d", "1/3", "2/3", 0.75]], "relaxed_in": "r²SCAN", "starting_structure": "a calculated one from the Alexandria database"}, "ground_state": {"method": "r²SCAN", "program": "dft", "energy_above_hull_meV_per_atom": 54, "magnetic_order": "none"}, "notes_on_the_results": {"notes": ["By Löwdin's projections in the DFT code, Pt's d orbitals hold 9.19 electrons, and dxy + dx²−y² − (dxz + dyz)/2 − dz² is −0.05, with z along the axis of Vzz. These counts move charge from anions to cations, so they compare only between sites with like neighbours, and to about 0.03 electron. A positive imbalance makes Vzz more positive, but uneven p orbitals, which aren't counted, often outweigh it.", "The gradient at Pt is what is left of large parts that cancel.", "At Mg and Ga, a coarser mesh of k-points may change the gradient by up to a quarter, or by 0.04 × 10²¹ V/m² where it is small.", "The remaining notes are on the crystal's structure and ground state.", "The crystal lies 54 meV per atom above another structure of this formula, one built by analogy with a form of CaPtGa, in space group Pnma."]}, "run_times": {"this_property": ["r²SCAN single point with electric field gradients (6 atoms, 5,054 k-points): 62 s on 4 vCPUs (Intel Xeon).", "r²SCAN single point with electric field gradients on a coarser k-mesh as a check (6 atoms, 2,475 k-points): 21 s on 4 vCPUs (Intel Xeon).", "r²SCAN single point (6 atoms, 1,296 k-points): 25 s on 4 vCPUs (Intel Xeon).", "Together these used 7.2 vCPU-minutes."]}}